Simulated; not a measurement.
{"formula": "CaSn2I6", "space_group": "R-3m", "property": "orbital make-up of the electronic states", "method": {"name": "r²SCAN+rVV10, with Löwdin's projections of the states", "program": "our DFT code", "known_error": "In our tests on 61 crystals, our DFT code and VASP agreed within 0.05 eV on a centre and 1 point on a share nine times in ten, but another choice of orbitals often changes a share by 10 to 60% of itself, and typically moves a centre by 0.1 eV, or by 0.3 for an early metal's d and 0.7 for a metal's p."}, "notes": ["Our DFT code projects the states on free atoms' orbitals, made orthogonal by Löwdin's method, and our own script averages over energy, so counts and shares are approximate.", "A shell's centre is the mean energy of the middle 80% of its filled states, over all its element's atoms, and its marks are the means around their 10% and 90% points. Its count includes its share of the bonds, so a formally empty shell has one too.", "Energies are from the valence-band top, and states are counted down to −17 eV. A shell may have gaps between its marks, so its centre is a mean and needn't be a level. Weight in a distant band can pull a mark far out, and the centre too.", "The shares of the highest filled and the lowest empty state are means over any states that are degenerate with them. Those within 0.3 eV can differ, since a flatter band nearby can outweigh that state.", "The rest of the states lies in shells that aren't named, such as most elements' outer s, or in no orbital, as between the atoms. Most metals' empty p shells aren't projected on, so their neighbours' counts and shares take in part of that weight.", "The empty d shell of Ca is projected on for the shares, and not for the counts.", "The d shell of Ca is wide enough to take in part of the neighbours' states, so its weight in the filled states can be too high.", "These states are calculated without spin–orbit coupling, which would split I 5p and Sn 5p.", "The remaining notes are on the crystal's structure and ground state.", "The gap of a halide in r²SCAN+rVV10 is typically 25 to 35% too narrow, by our tests.", "With spin–orbit coupling a gap in r²SCAN+rVV10 is usually too narrow, so it needn't be nearer the real one than the gap without."], "structure": {"cell": {"a": 4.473, "c": 63.27}, "sites": [["Ca", "3a", 0, 0, 0], ["Sn", "6c", 0, 0, 0.4444], ["I", "6c", 0, 0, 0.0817], ["I", "6c", 0, 0, 0.1928], ["I", "6c", 0, 0, 0.3054]], "relaxed_in": "r²SCAN+rVV10", "starting_structure": "a calculated one, made by putting other elements into a structure from the Materials Project or the Crystallography Open Database and relaxing it with the learned potential PET-OMat"}, "values": {"filled_shells": {"Sn 5s": {"electrons_per_atom": 2.0, "centre_eV": -5.36, "lower_mark_eV": -7.5, "upper_mark_eV": -0.3}, "Sn 5p": {"electrons_per_atom": 1.7, "centre_eV": null, "lower_mark_eV": null, "upper_mark_eV": -2.0}, "I 5p": {"electrons_per_atom": 5.4, "centre_eV": -2.13, "lower_mark_eV": -3.5, "upper_mark_eV": -0.9}}, "shares_within_0.3_eV_of_the_valence_band_top_percent": {"I 5p": 74, "Sn 5s": 24, "Sn 5p": 1, "the rest": 1}, "shares_within_0.3_eV_of_the_conduction_band_bottom_percent": {"Sn 5p": 77, "I 5p": 9, "the rest": 14}, "shares_of_the_highest_filled_state_percent": {"I 5p": 73, "Sn 5s": 24, "Sn 5p": 1, "the rest": 2}, "shares_of_the_lowest_empty_state_percent": {"Sn 5p": 79, "I 5p": 4, "the rest": 16}}, "ground_state": {"method": "r²SCAN+rVV10", "program": "our DFT code", "energy_above_hull_meV_per_atom": 1, "magnetic_order": "none"}, "notes_on_the_results": {"notes": ["Part of Sn 5p lies far down, among the s bands, which pull its lower mark down to −11.3 eV, and can pull its centre too, which comes out at −3.64 eV, so neither is given as a value."]}, "run_times": {"this_property": ["Our DFT code, r²SCAN+rVV10 single point with density of states, 2 runs (9 atoms, 7×7×7 k-mesh, 14×14×14 k-mesh for the density of states): 59 to 80 s each on 16 vCPUs (Intel Xeon).", "Of these, the runs added for the analysis of the shells (methods run: r²SCAN+rVV10) used 16 vCPU-minutes.", "Of these, the runs added for the analysis of the band edges (methods run: r²SCAN+rVV10) used 21 vCPU-minutes.", "A calculation may also rest on runs that weren't added for it."]}}